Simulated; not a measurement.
{"formula": "Sr2CoFeO6", "space_group": "Cmmm", "property": "magnetocrystalline anisotropy and orbital moments", "method": {"name": "r²SCAN with spin–orbit coupling, by second variation with a local stand-in for r²SCAN's exchange–correlation kernel in the spins' response", "program": "dft", "known_error": "On 20 ferromagnetic metals in our tests, given their measured structures and orders, it had the measured easy direction for 15 and the anisotropy constant within a factor of two for 10, but another order can reverse its sign."}, "notes": ["The finest k-mesh has 3,456 points, with 73 empty bands and a smearing of 0.1 eV.", "An element's sites are numbered as they come in the structure.", "The remaining notes are on the crystal's structure and ground state.", "r²SCAN+U can choose the wrong magnetic order, or give one to a crystal that really has none.", "With a U, an order of the d orbitals can distort a crystal far more than it really does."], "caution": "The crystal's structure or ground state is in some doubt; see the notes after the results.", "values": {"anisotropy_constant_MJ_per_m3": null}, "structure": {"cell": {"a": 7.562, "b": 7.758, "c": 3.882}, "sites": [["Sr", "4e", 0.25, 0.25, 0], ["Co", "2c", 0.5, 0, 0.5], ["Fe", "2d", 0, 0, 0.5], ["O", "2a", 0, 0, 0], ["O", "2b", 0.5, 0, 0], ["O", "4h", 0.26, 0, 0.5], ["O", "4j", 0, 0.2387, 0.5]], "relaxed_in": "r²SCAN+U (U = 2.3 eV on Co and 2.5 eV on Fe)", "starting_structure": "a calculated one from the Materials Project"}, "ground_state": {"method": "r²SCAN+U", "program": "dft", "energy_above_hull_meV_per_atom": 39, "magnetic_order": "ferromagnetic"}, "notes_on_the_results": {"notes": ["None of the figures below is given as a value, since it is an oxide or a halide that comes out as a metal, which is often false and then spoils the anisotropy.", "Spin–orbit coupling is added to the collinear state by second variation. In r²SCAN the spin moments within atomic spheres are Co 2.34, Fe 3.02, O2 0.11, O1 0.11, O4 0.16, O3 0.24 μB. This calculation leaves out the U, so its moments and gap differ from the ground state's. The net spin moment gives μ₀M = 0.72 T. The magnetic atoms are taken to be those of Co and Fe.", "The easiest direction comes out as a. Spins along b cost 0.145 meV per magnetic atom more, and along c, the hardest, 0.384. The barrier between the first two is K = 0.41 MJ/m³, to within about 0.04 from the k-points and their smearing.", "Orbital moments within atomic spheres, in second variation, with the spins along a and then along b, and positive where parallel to the atom's spin: Co 0.073 and 0.066; Fe 0.009 and 0.017; O2 0.001 and 0.004; O1 0.002 and 0.004; O3 0.000 and 0.004 μB.", "The remaining notes are on the crystal's structure and ground state.", "The crystal's relaxation began in space group P4/mmm with 10 atoms in the primitive cell, and didn't keep that symmetry.", "Another structure of this formula, one from the Materials Project in space group I4/mmm, lies 7 meV per atom below the crystal.", "The crystal comes out as a metal with its U, which suits insulators: a U favours moments, and an order of charges or orbitals that would open a gap can be missed."]}, "run_times": {"this_property": ["r²SCAN single point with force-theorem magnetic anisotropy, 2 runs (10 atoms, 432 k-points, spin-polarised): 51 s and 2.5 min (3,456-point k-mesh for the non-self-consistent bands) on 16 vCPUs (Intel Xeon).", "pymatgen, Ewald sums of magnetic dipoles: 1 s on 4 vCPUs (Intel Xeon).", "Together these used 54 vCPU-minutes."]}}